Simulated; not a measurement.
{"formula": "Hg4TeSeS2", "space_group": "I-42m", "property": "Raman spectrum", "method": {"name": "harmonic modes at Γ, from force constants by displacements in r²SCAN+rVV10", "program": "The DFT code, with our own scripts for the modes and their symmetries", "known_error": "In our tests on 8 metals, half of 23 measured Raman lines were met within 2.1%, but three were 13 to 15% off."}, "notes": ["Only a few kinds of bond are examined in naming a mode's motion, so it may also stretch others.", "The lines' areas aren't calculated.", "The k-points can move a metal's low modes far: in our tests a denser mesh raised one by half in one metal, and made a large imaginary one real in another.", "Wavevectors q are in the reciprocal axes of the conventional cell.", "The values leave out spin–orbit coupling."], "caution": "Some of these results are doubtful; see the notes after them.", "structure": {"cell": {"a": 6.117, "c": 12.222}, "sites": [["Hg", "8i", 0.2406, 0.2406, 0.3649], ["Te", "2a", 0, 0, 0], ["Se", "2b", 0, 0, 0.5], ["S", "4d", 0, 0.5, 0.25]], "relaxed_in": "r²SCAN+rVV10", "starting_structure": "a calculated one from the Alexandria database"}, "values": {"lines_allowed_by_symmetry": 14, "strongest_line_cm-1": null, "strongest_line_percent_of_area": null, "strongest_line_efficiency_1e-9_per_cm_per_sr": null, "total_efficiency_1e-9_per_cm_per_sr": null, "lines": [{"frequency_cm-1": 10, "symmetry": "E", "kinetic_energy_and_motion": "Hg 89%"}, {"frequency_cm-1": 19, "symmetry": "E", "kinetic_energy_and_motion": "Hg 89%"}, {"frequency_cm-1": 25, "symmetry": "B1", "kinetic_energy_and_motion": "Hg 95%"}, {"frequency_cm-1": 33, "symmetry": "B2", "kinetic_energy_and_motion": "Hg 84%"}, {"frequency_cm-1": 89, "symmetry": "A1", "kinetic_energy_and_motion": "Hg 100%"}, {"frequency_cm-1": 96, "symmetry": "A1", "kinetic_energy_and_motion": "Hg 100%"}, {"frequency_cm-1": 121, "symmetry": "E", "kinetic_energy_and_motion": "Te 50%, Hg 29%"}, {"frequency_cm-1": 122, "symmetry": "B2", "kinetic_energy_and_motion": "Te 54%, Hg 26%"}, {"frequency_cm-1": 160, "symmetry": "B2", "kinetic_energy_and_motion": "Se 63%, Te 19%; stretches Hg–Se"}, {"frequency_cm-1": 160, "symmetry": "E", "kinetic_energy_and_motion": "Se 63%, Te 24%; stretches Hg–Se"}, {"frequency_cm-1": 214, "symmetry": "E", "kinetic_energy_and_motion": "S 81%; stretches Hg–S"}, {"frequency_cm-1": 222, "symmetry": "B2", "kinetic_energy_and_motion": "S 84%; stretches Hg–S"}, {"frequency_cm-1": 252, "symmetry": "B1", "kinetic_energy_and_motion": "S 95%; stretches Hg–S"}, {"frequency_cm-1": 255, "symmetry": "E", "kinetic_energy_and_motion": "S 98%; stretches Hg–S"}], "optical_modes_by_where_symmetry_allows_them": {"Raman": "2A1 + 2B1", "Raman and infrared": "4B2 + 6E", "neither Raman nor infrared": "A2"}}, "ground_state": {"method": "r²SCAN+rVV10", "program": "dft", "energy_above_hull_meV_per_atom": 45, "magnetic_order": "none"}, "notes_on_the_results": {"notes": ["In r²SCAN+rVV10 the crystal has no gap, so any laser would be in resonance.", "The lowest frequency is too near zero to tell whether the crystal would distort, since for such a vibration a real one under 20 cm⁻¹ can't be told from an imaginary one.", "Its harmonic spectrum, by frozen waves, has a mode of 10i cm⁻¹ at the zone-boundary point q = (0, 0, 1), so the crystal may distort at 0 K, and all of this is for the undistorted structure.", "The remaining notes are on the crystal's structure and ground state.", "The ground state's bands, in r²SCAN+rVV10, touch or overlap only slightly, and that functional can close a real gap."]}, "run_times": {"this_property": ["r²SCAN+rVV10 finite-difference Γ-point phonons with their ground state (8 atoms, 392 k-points): 8.4 min on 16 vCPUs (Intel Xeon)."]}}